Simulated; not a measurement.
{"material": "amorphous Sb₄₉Se₅₁", "family": "selector and phase-change alloys", "design": {"base": "Se", "second": "Sb", "second_percent": 49, "third": null, "third_percent": 0, "fourth": null, "fourth_percent": 0}, "nominal_atomic_percent": {"Sb": 49.0, "Se": 51.0}, "method": "One cell of this glass, which learned potentials quenched from the melt and DFT then relaxed. One cell's values scatter about the glass's. The melts were cooled under a load, which was chosen to bring six trial glasses near their measured densities. So fast a quench leaves more disorder than a real glass has, and the composition may really crystallise or unmix. VASP then calculated the cells in r²SCAN+rVV10 at one k-point, without spin. A cell counts as relaxed if no force is over 0.15 eV/Å. A learned potential proposes how the ions follow a strain or a field, and directions in which it slides are pinned. That can leave one cell's modulus a fifth too high. The moduli are Voigt's averages, an upper bound. Neighbours are counted within 0.4 Å of the sum of their covalent radii but not across four-membered rings, and their means are over the atoms. The mean bond length averages each kind of bond's median. The formation energy is from the elements' crystals and molecules, whose runs had their own cutoff and k-meshes, with no correction. The electrons' responses are plain r²SCAN's. The spectrum is of independent electrons on a finer mesh, with the empty bands raised by HSE06's shift. Tauc's line is fitted where α is 100,000 to 400,000 per cm. The index is at 1550 nm, from that spectrum alone. The index leaves out the defects' absorption, below the Tauc gap or under 0.25 eV in r²SCAN. A nearly gapless cell's index can be a fifth from the others'.", "check_against_measurements": {"summary": "Against measurements on chalcogenide films and glasses, this method's mean error, and its root-mean-square error in a change, were: density 3% low and 4% (32 cases, and 1 with no value); Young's modulus 14% low and 20% (32 cases); index 7% high and 11% (18 cases); dielectric constant κ 4% high and 24% (8 cases, and 2 with no value); Tauc gap 22% low and 29% (27 cases). Over amorphous materials of all sorts, they were 1% high and 2% for 50 bond lengths, and 1% high and 13% for 53 coordination numbers. Between like materials the Tauc gap did no better than predicting no change. There were too few cases to judge dielectric constant κ. No formation energy or thermal conductivity was compared.", "properties": {"density": {"bar": "met", "least_change_taken_as_resolved": "10%"}, "Young's modulus": {"bar": "missed, with an error in a change of 20%, against a bar of 13% and 44% for predicting no change", "least_change_taken_as_resolved": "22%"}, "refractive index": {"bar": "missed, with an error in a change of 11%, against a bar of 3.5% and 22% for predicting no change", "least_change_taken_as_resolved": "13%"}, "mean bond length": {"bar": "missed, with an error in a change of 2.7% among films, against a bar of 2% and 22% for predicting no change", "least_change_taken_as_resolved": "4%"}, "mean coordination number": {"bar": "missed, with an error in a change of 13% (15% among films), against a bar of 10% and 69% for predicting no change", "least_change_taken_as_resolved": "17%"}}, "failed": {"Tauc gap, between like materials": "an error in a change of 29%, against a bar of 9% and 24% for predicting no change"}}, "atoms_in_the_cell": {"Sb": 50, "Se": 52}, "density_g_per_cm3": 5.415, "youngs_modulus_gpa": 19.582, "mean_coordination": 2.588, "mean_bond_length_angstrom": 2.703, "formation_energy_ev_per_atom": -0.132, "refractive_index": 3.899, "tauc_gap_ev": 0.89, "bulk_modulus_gpa": 17.235, "shear_modulus_gpa": 7.47, "hse06_gap_between_levels_at_gamma_ev": 0.954, "failures": ["It gave no response to a field. The electrons didn't reach self-consistency."], "structure_from_the_learned_potential": {"cubic_cell_side_angstrom": 14.474, "positions_angstrom": {"Sb": [[11.213, 13.868, 4.82], [11.966, 2.335, 8.086], [10.509, 12.638, 13.398], [12.588, 9.348, 9.275], [8.642, 2.668, 10.135], [6.204, 6.511, 8.571], [4.749, 14.133, 6.286], [10.547, 8.692, 5.916], [1.202, 8.63, 1.803], [12.883, 9.761, 1.871], [4.989, 6.276, 1.281], [10.99, 8.872, 13.019], [1.051, 6.852, 4.14], [1.68, 9.242, 5.803], [0.517, 12.603, 4.698], [8.532, 13.159, 3.199], [9.668, 2.507, 12.846], [4.123, 5.092, 12.662], [12.377, 1.678, 0.367], [12.22, 14.391, 11.739], [4.714, 8.913, 11.739], [6.988, 10.216, 7.887], [1.774, 11.038, 10.327], [7.907, 6.139, 1.458], [3.731, 2.384, 3.73], [0.775, 12.946, 0.551], [5.843, 3.838, 5.136], [1.15, 7.302, 11.875], [6.267, 1.958, 7.284], [5.266, 9.238, 3.388], [11.063, 3.982, 1.581], [7.062, 1.75, 1.71], [3.691, 12.756, 12.609], [13.582, 2.695, 10.422], [0.896, 5.716, 7.53], [13.681, 0.552, 5.728], [7.295, 12.491, 10.823], [10.507, 4.67, 9.176], [11.969, 4.91, 5.581], [13.966, 1.506, 2.935], [13.71, 5.169, 1.346], [3.573, 2.688, 8.229], [8.975, 6.431, 11.71], [2.345, 1.912, 14.161], [12.918, 10.928, 13.643], [8.393, 4.994, 7.224], [8.961, 13.179, 7.556], [14.133, 13.6, 8.473], [8.027, 10.199, 0.984], [5.757, 1.433, 11.785]], "Se": [[13.368, 12.257, 10.673], [2.054, 9.527, 12.827], [4.072, 10.136, 9.551], [7.439, 7.334, 13.635], [5.992, 11.266, 12.772], [3.36, 4.971, 6.965], [9.288, 0.843, 6.206], [7.501, 3.321, 14.096], [4.605, 3.341, 1.393], [12.369, 7.51, 7.39], [0.712, 8.899, 9.175], [9.395, 9.155, 8.166], [0.398, 4.912, 9.958], [13.875, 10.442, 5.721], [5.923, 8.32, 6.554], [10.779, 4.859, 12.97], [1.887, 12.447, 7.986], [7.071, 4.751, 10.892], [7.044, 8.325, 10.297], [2.041, 5.891, 13.997], [0.722, 3.77, 3.001], [4.994, 9.006, 0.843], [11.169, 12.074, 6.714], [7.898, 3.313, 3.623], [11.824, 7.553, 0.63], [11.451, 2.9, 4.005], [0.946, 1.046, 9.656], [3.074, 2.902, 11.734], [14.227, 3.684, 6.457], [10.054, 11.25, 2.377], [14.169, 3.285, 13.826], [3.43, 6.584, 10.58], [4.377, 6.781, 3.773], [7.96, 8.414, 2.946], [10.646, 0.454, 9.685], [9.695, 11.288, 11.323], [2.44, 10.287, 3.447], [12.857, 6.716, 3.862], [1.107, 14.406, 12.845], [2.574, 1.201, 6.327], [7.33, 11.912, 5.862], [7.896, 14.343, 12.504], [13.132, 12.601, 2.901], [3.113, 11.89, 0.602], [9.303, 6.418, 5.268], [4.809, 14.162, 10.16], [5.094, 0.098, 3.748], [12.295, 7.573, 11.149], [6.472, 12.031, 1.948], [1.738, 0.277, 2.225], [4.695, 0.31, 13.967], [9.456, 0.507, 1.535]]}}, "structure_relaxed_by_dft": {"cubic_cell_side_angstrom": 14.622, "positions_angstrom": {"Sb": [[11.347, 14.083, 4.822], [11.951, 2.381, 8.277], [10.661, 12.758, 13.428], [12.802, 9.328, 9.415], [8.662, 2.839, 10.342], [6.331, 6.712, 8.596], [4.807, 14.17, 6.409], [10.722, 8.747, 5.971], [1.019, 8.635, 1.724], [12.874, 9.829, 1.879], [4.875, 6.259, 1.428], [11.072, 8.92, 13.102], [0.948, 6.897, 4.11], [1.594, 9.32, 5.674], [0.542, 12.737, 4.745], [8.593, 13.389, 3.229], [9.772, 2.669, 13.035], [4.1, 5.157, 12.864], [12.337, 1.659, 0.48], [12.406, 14.536, 11.813], [4.771, 9.054, 11.874], [7.186, 10.385, 7.916], [1.801, 11.154, 10.442], [7.831, 6.254, 1.393], [3.799, 2.247, 3.852], [0.917, 12.922, 0.629], [5.944, 3.723, 5.197], [1.195, 7.407, 11.942], [6.359, 1.859, 7.362], [5.247, 9.332, 3.319], [11.205, 4.047, 1.728], [7.138, 1.687, 1.72], [3.743, 12.853, 12.799], [13.788, 2.881, 10.484], [1.103, 5.808, 7.488], [13.873, 0.588, 5.705], [7.289, 12.597, 10.948], [10.584, 4.78, 9.368], [12.224, 4.944, 5.721], [14.113, 1.488, 2.906], [13.874, 5.099, 1.149], [3.693, 2.629, 8.371], [8.901, 6.613, 11.87], [2.378, 1.882, 14.313], [13.001, 10.966, 13.776], [8.51, 5.125, 7.347], [9.083, 13.391, 7.599], [14.458, 13.915, 8.54], [8.508, 10.357, 1.091], [5.833, 1.429, 11.921]], "Se": [[13.32, 12.509, 10.465], [2.161, 9.642, 12.928], [4.142, 10.318, 9.684], [7.34, 7.516, 13.769], [6.029, 11.404, 12.962], [3.543, 4.932, 7.108], [9.441, 0.916, 6.257], [7.514, 3.249, 14.241], [4.631, 3.162, 1.492], [12.619, 7.618, 7.434], [0.797, 8.963, 9.293], [9.576, 9.273, 8.212], [0.389, 5.085, 9.904], [13.986, 10.624, 5.817], [6.101, 8.494, 6.583], [10.704, 5.06, 13.266], [1.936, 12.54, 8.099], [7.063, 4.874, 11.049], [7.134, 8.5, 10.366], [1.976, 5.932, 14.113], [0.77, 3.742, 2.772], [4.702, 8.864, 0.865], [11.286, 12.306, 6.739], [7.963, 3.331, 3.584], [11.762, 7.681, 0.677], [11.65, 2.943, 4.098], [1.017, 1.146, 9.937], [3.089, 2.953, 11.901], [14.551, 3.819, 6.382], [10.215, 11.391, 2.747], [14.098, 3.222, 13.903], [3.494, 6.67, 10.749], [4.54, 6.864, 3.958], [7.934, 8.485, 2.9], [10.713, 0.592, 9.87], [9.753, 11.416, 11.406], [2.255, 10.355, 3.321], [12.957, 6.739, 3.917], [1.076, 14.431, 13.093], [2.635, 1.091, 6.539], [7.46, 12.091, 5.895], [7.964, 14.503, 12.547], [13.305, 12.81, 2.937], [3.357, 12.018, 0.666], [9.471, 6.471, 5.358], [4.89, 14.282, 10.307], [5.062, 14.542, 3.839], [12.418, 7.555, 11.276], [6.723, 12.085, 1.801], [1.74, 0.232, 2.224], [4.703, 0.346, 14.108], [9.573, 0.441, 1.437]]}}, "run_times": ["melt and quench on a learned NEP in LAMMPS, and an anneal on PET-MAD-S 1.6, 6 runs (98 to 102 atoms): 816 to 1,437 s each on 4 vCPUs (AMD EPYC, Intel Xeon).", "r²SCAN+rVV10 relaxation in VASP, 5 runs (98 to 102 atoms): 618 to 939 s each on 16 vCPUs (AMD EPYC, Intel Xeon).", "r²SCAN response to a field in VASP, with no result: 8,096 s on 16 vCPUs (AMD EPYC).", "r²SCAN+rVV10 elastic constants in VASP, 5 runs (98 to 102 atoms): 664 to 1,515 s each on 16 vCPUs (AMD EPYC, Intel Xeon).", "HSE06 levels in VASP, 3 runs (98 to 102 atoms): 207 to 271 s each on 16 vCPUs (AMD EPYC, Intel Xeon).", "r²SCAN optical spectrum in VASP, 3 runs (98 to 102 atoms): 492 to 511 s each on 16 vCPUs (AMD EPYC, Intel Xeon).", "r²SCAN response to a field in VASP, 2 runs (98 to 102 atoms): 1,312 to 2,445 s each on 16 vCPUs (AMD EPYC, Intel Xeon).", "r²SCAN+rVV10 force constants in VASP, 2 runs (98 to 102 atoms): 411 to 1,141 s each on 16 vCPUs (AMD EPYC, Intel Xeon)."]}